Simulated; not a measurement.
{"formula": "ScPt9Al2", "space_group": "P4/mmm", "property": "electric field gradients and quadrupole couplings", "method": {"name": "r²SCAN", "program": "dft", "known_error": "These runs use's own PAW data, which differ from the ground state's."}, "notes": ["The gradients are for atoms at rest. Vzz is the tensor's principal value of largest size. A coupling is the size of eQVzz/h, for the isotope's tabulated quadrupole moment Q (Stone, IAEA, INDC(NDS)-0833, 2021). A site's number counts its element's sites in the structure's order.", "Spin–orbit coupling is left out, which can move the gradients at and beside Pt. In our tests it moved some heavy elements' by next to nothing, and Bi's in Bi₂Se₃ by over half."], "caution": "Some of these results are doubtful; see the notes after them.", "values": {"sites": {"Sc": {"Vzz_1e21_V_per_m2": 0.08, "asymmetry": 0.0, "isotope": "45Sc", "quadrupole_coupling_size_MHz": 0.414, "highest_NQR_line_MHz": 0.089}, "Pt1": {"Vzz_1e21_V_per_m2": -14.1, "asymmetry": 0.0, "Vzz_axis": "along c"}, "Pt2": {"Vzz_1e21_V_per_m2": -12.1, "asymmetry": 0.06, "Vzz_axis": "at right angles to c"}, "Pt3": {"Vzz_1e21_V_per_m2": -8.15, "asymmetry": 0.0, "Vzz_axis": "along c"}, "Pt4": {"Vzz_1e21_V_per_m2": -8.03, "asymmetry": 0.0, "Vzz_axis": "at right angles to c"}, "Al": {"Vzz_1e21_V_per_m2": -0.07, "asymmetry": 0.0, "isotope": "27Al", "quadrupole_coupling_size_MHz": 0.262, "highest_NQR_line_MHz": 0.079}}}, "structure": {"cell": {"a": 3.924, "c": 11.734}, "sites": [["Sc", "1a", 0, 0, 0], ["Pt", "1c", 0.5, 0.5, 0], ["Pt", "2e", 0, 0.5, 0.5], ["Pt", "2h", 0.5, 0.5, 0.3365], ["Pt", "4i", 0, 0.5, 0.1726], ["Al", "2g", 0, 0, 0.337]], "relaxed_in": "r²SCAN", "starting_structure": "a calculated one from the Alexandria database"}, "ground_state": {"method": "r²SCAN", "program": "dft", "energy_above_hull_meV_per_atom": 9, "magnetic_order": "none"}, "notes_on_the_results": {"notes": ["By Löwdin's projections in the DFT code, Pt1's d orbitals hold 8.98 electrons, and dxy + dx²−y² − (dxz + dyz)/2 − dz² is +0.06, with z along the axis of Vzz; Pt2's d orbitals hold 8.96 electrons, and dxy + dx²−y² − (dxz + dyz)/2 − dz² is +0.06, with z along the axis of Vzz; Pt3's d orbitals hold 8.95 electrons, and dxy + dx²−y² − (dxz + dyz)/2 − dz² is +0.06, with z along the axis of Vzz. These counts move charge from anions to cations, so they compare only between sites with like neighbours, and to about 0.03 electron. A positive imbalance makes Vzz more positive, but uneven p orbitals, which aren't counted, often outweigh it.", "The gradient at Pt1, Pt2, Pt3 and Pt4 is what is left of large parts that cancel.", "At Sc and Al, a coarser mesh of k-points may change the gradient by up to a quarter, or by 0.04 × 10²¹ V/m² where it is small.", "We haven't compared a gradient at Pt1, Pt2, Pt3 and Pt4 with measurement, so the known error doesn't cover it."]}, "run_times": {"this_property": ["r²SCAN single point with electric field gradients (12 atoms, 1,024 k-points): 27 s on 4 vCPUs (Intel Xeon).", "r²SCAN single point with electric field gradients on a coarser k-mesh as a check (12 atoms, 486 k-points): 31 s on 4 vCPUs (Intel Xeon).", "r²SCAN single point (12 atoms, 486 k-points): 31 s on 4 vCPUs (AMD EPYC).", "Together these used 5.9 vCPU-minutes."]}}